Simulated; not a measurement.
{"formula": "Mg5ZnIn8", "space_group": "I-4", "property": "plasma frequency and Fermi velocity", "method": {"name": "r²SCAN", "program": "The DFT code and BoltzTraP2 26.3.1", "known_error": "In our tests on 28 metals, its plasma frequencies missed the measured ones by 13% in the median and were mostly too high, most of all in the magnets Fe and FeSn, at 1.7 and 2.6 times the measured."}, "notes": ["BoltzTraP2 interpolated the bands from 1760 irreducible k-points. The sums over the Fermi surface are at 300 K, without spin–orbit coupling. The plasma frequency is Drude's, unscreened. All electrons are taken to have one mean free path λ, which isn't calculated. Correlations that make electrons heavier are left out."], "structure": {"cell": {"a": 8.923, "c": 8.429}, "sites": [["Mg", "2a", 0, 0, 0], ["Mg", "8g", 0.0963, 0.1725, 0.6135], ["Zn", "2c", 0, 0.5, 0.25], ["In", "8g", 0.0562, 0.3408, 0.9301], ["In", "8g", 0.1253, 0.2104, 0.2585]], "relaxed_in": "r²SCAN", "starting_structure": "a calculated one from the Alexandria database"}, "values": {"plasma_frequency_eV": 5.44, "rms_fermi_velocity_1e5_m_per_s": 8.13, "resistivity_times_mean_free_path_1e-16_ohm_m2": 14.7, "lowest_plasma_frequency_eV": 4.29, "highest_plasma_frequency_eV": 5.93, "resistivity_times_mean_free_path_along_best_axis_1e-16_ohm_m2": 12.6, "resistivity_times_mean_free_path_along_worst_axis_1e-16_ohm_m2": 21.8}, "ground_state": {"method": "r²SCAN", "program": "dft", "energy_above_hull_meV_per_atom": 91, "magnetic_order": "none"}, "notes_on_the_results": {"notes": ["The plasma frequency is 5.93 eV in the ab plane and 4.29 along c, with a root mean square of 5.44. On their own k-mesh, these sums have 0.41 states per eV and atom at the Fermi level.", "The resistivity times λ is 12.6 × 10⁻¹⁶ Ω m² in the ab plane and 21.8 along c, with a harmonic mean of 14.7."]}, "run_times": {"this_property": ["r²SCAN single point with band energies, 9 runs (14 atoms, 192 k-points): from 22 s (bands at 36 k-points) to 5.5 min (bands at 1,760 k-points) on 16 vCPUs (Intel Xeon), summing to 13 min.", "BoltzTraP2, band interpolation and Boltzmann transport, 5 runs (14 atoms, 8 bands): from 8 s (36 irreducible k-points) to 29 s (1,760 irreducible k-points) on 4 vCPUs (AMD EPYC), summing to 72 s.", "Together these used 3.5 vCPU-hours."]}}